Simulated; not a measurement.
{"formula": "NpFe2Si2", "space_group": "I4/mmm", "property": "altermagnetism and spin splitting", "method": {"name": "r²SCAN", "program": "dft", "known_error": "Its classing of a given order agreed with a second analysis for all 137 antiferromagnets in our tests, so it is as sure as the calculated order and structure."}, "notes": ["The values leave out spin–orbit coupling.", "The remaining notes are on the crystal's structure and ground state.", "A partly filled 5f shell has several states in r²SCAN, and a calculation can end in one that is up to 0.1 eV per atom above the lowest, with another gap and another ranking of the magnetic orders. In our tests, r²SCAN's volumes for metals with moments on uranium, plutonium or americium ran from 6% too small to 15% too large.", "The moments on neptunium are the spins alone, without the orbital moment, which opposes the spin and is usually as large or larger. The real moments on neptunium, and their order, may be quite different, and in many such metals they vanish.", "DFT can miss strong correlation in the 5f bands of neptunium, so the real states at the Fermi level may be quite different.", "r²SCAN can give a metal moments that are too large, or that the real one lacks, and can choose the wrong order."], "caution": "The crystal's structure or ground state is in some doubt; see the notes after the results.", "structure": {"cell": {"a": 4.006, "c": 9.79}, "sites": [["Np", "2a", 0, 0, 0], ["Fe", "4d", 0, 0.5, 0.25], ["Si", "4e", 0, 0, 0.3745]], "relaxed_in": "r²SCAN", "starting_structure": "a calculated one from the Materials Project"}, "values": {"is_altermagnet": false, "largest_spin_moment_within_a_sphere_μB": 3.55}, "ground_state": {"method": "r²SCAN", "program": "dft", "energy_above_hull_meV_per_atom": 0, "magnetic_order": "antiferromagnetic"}, "notes_on_the_results": {"notes": ["In the calculated order, spins are opposed in half of the Fe–Fe pairs at 2.83 Å and in half of the Fe–Np pairs at 3.16 Å. The real crystal's pattern can be another.", "It isn't an altermagnet, since a translation takes one spin's atoms to the other's, which makes the two spins' bands the same at every k-point. None of the orders that were searched is one.", "The remaining notes are on the crystal's structure and ground state.", "In its magnetic order, a distortion strains the crystal by up to 1.3% and shifts atoms by up to 0.02 Å, which is averaged out in the structure that is given.", "Spin–orbit coupling takes the ground state's density of states at the Fermi level from 0.44 to 0.54 per eV per atom."]}}